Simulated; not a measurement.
{"reaction": "[MoOF₂(OH)₂]⁻ + H₂O + e⁻ ⇌ [MoF₂(OH)₄]²⁻", "what": "Reduction of Mo(V) with 2 × fluoride, at a net charge of −1, to Mo(IV), with no proton", "ligand": {"name": "fluoride", "as_a_neutral_molecule": "HF", "SMILES_without_its_movable_protons,_and_with_its_donors_numbered": "[F-:1]"}, "about": "An equilibrium in water at 25 °C and infinite dilution, of the sort that decides what wet etches, cleans and polishes dissolve and keep in solution. A complex here has one central atom, and is given in its lowest form found, with whatever number of bound waters that has. Ions and ligands are crossed to fill series, so many of these species would really precipitate, polymerise or react further, or form too slowly to be seen, and none of that is considered.", "series": ["Reduction of M(V) with 2 × fluoride, at a net charge of −1, to M(IV), with no proton", "Reduction of Mo(V) with 2 × L, at a net charge of −1, to Mo(IV), with no proton", "Reduction of Mo(V) with n × fluoride, at a net charge of −1, to Mo(IV), with no proton", "Reduction of Mo(V) with 2 × fluoride, at a net charge of q, to Mo(IV), with no proton"], "method": {"solvent": "There are two models of the water, both inside a continuum. The fuller one gives each solute 12 explicit outer waters, beyond any that are bound to its centre. The other has no outer waters. The continuum has no hydrogen bonds, and hydrates small or highly charged ions too weakly, so without outer waters a reaction that neutralises charge is often too favourable by many powers of ten.", "structures": "The learned potential OrbMol-v2, with a cheap continuum and corrections from DFT, searched the number of bound waters, the donors, the protons' places, the shape and the conformation. The lowest forms were then relaxed in B3LYP-D4 by PySCF, in C-PCM water with SMD's radii, with def2-SVP on H to F, def2-TZVP on heavier atoms (less the main groups' f functions), and diffuse functions on N, chalcogens and halogens. They were ranked by their free energy in ωB97M-V, the main method, less 8 kJ/mol for each bound water, which is our estimate of its gain from outer waters. The lowest was given outer waters, as were any close second and any likely form with one or two more bound waters, which may last only among outer ones. The lowest of those was then taken, by that method and the potential's vibrations, or by DFT's own where those were in doubt. It's used in every method. The model with no outer waters uses the form from which that cluster was begun, which needn't be its own lowest. Except under its clusters, a species is described below as it is with no outer waters.", "outer_waters": "The learned potential searched about 250 arrangements of the outer waters on that form, and B3LYP-D4 relaxed the whole of the likeliest cluster in which the solute keeps its protons and ligands. Its vibrations are from one-sided differences of DFT's forces, less the potential's estimate of their anharmonic error. A solute X has the chemical potential of X(H₂O)₁₂, less that of (H₂O)₁₂ at a twelfth of the liquid's concentration. One minimum so stands for the liquid's many arrangements. Bound waters may come off as it relaxes, which leaves more than 12 outer ones, and those further ones are subtracted at water's own chemical potential. The solute's conformation isn't searched again among the waters, so it may keep an inner hydrogen bond that they would really open. A free ligand, or an ion with only water's ligands, usually has the mean of two or three independent searches. Any CCSD(T) value with outer waters is ωB97M-V's, plus what CCSD(T) changes in the reaction without them, in which each proton is for this counted as H₃O⁺ less H₂O. There is none if a species has another form among the waters.", "free_energies": "All methods share the terms for nuclear motion: a rigid rotor with B3LYP-D4's unscaled harmonic vibrations, from differences of its forces, with Grimme's free-rotor entropy for modes under about 100 cm⁻¹. Small imaginary wavenumbers, which waters' nearly free turns often give, count as real. The terms include the spin's multiplicity and the symmetry number, which for a complex and its clusters is that of its donors on the nearest ideal polyhedron, halved if it's chiral and its ligand isn't. A linear complex has the whole molecule's, if that is larger. Other forms, conformers and orbital degeneracy aren't counted. Solutes are at 1 mol/L, and water is the pure liquid.", "stand_ins": "So it searched again, with a closed-shell element standing in for the centre, for the forms and outer waters of [MoOF₂(OH)₂]⁻, and for the forms and outer waters of [MoF₂(OH)₄]²⁻. DFT relaxed both results with the real element, and the second was taken if it was clearly lower or a new form.", "energies": "Final energies are single points by PySCF, in the def2-TZVPD basis with density fitting, in SMD's continuum of water at 25 °C, with SMD18's radii for Br and I and at least 2 Å for each metal. Elements past Kr have def2's scalar-relativistic core potentials, and there is no other relativity, no spin–orbit coupling and no counterpoise correction. The second continuum is C-PCM, with 1.2 times the van der Waals radii (1.32 Å for H, and at least 2.4 Å for metals) and no surface tensions. The values in a vacuum are on the same structures. There most ions with two or more negative charges don't bind their last electrons, which only the basis holds in. Open shells are unrestricted. Several fillings of the centre's open shell were tried where its levels lie close.", "water": "With outer waters, a water molecule's chemical potential is the step from (H₂O)₁₂ to (H₂O)₁₃, by the means of about 16 searches of each. Without them, it's that of one molecule in the continuum, at 55.34 mol/L.", "protons": "With outer waters, the proton's chemical potential is calculated, as the step from (H₂O)₁₂ to H⁺(H₂O)₁₂. Without them it isn't calculated: its hydration free energy is −1112.5 kJ/mol, which Tissandier and colleagues derived from measurements (as given by Kelly, Cramer and Truhlar, J. Phys. Chem. B 111, 408).", "electrons": "The electron is at the standard hydrogen electrode, with H₂ gas at 1 bar calculated in the same method.", "properties": "Charges, spins and Wiberg's bond orders are of ωB97M-V's orbitals in SMD, in intrinsic atomic orbitals that are built on the free atoms' Hartree–Fock orbitals. The frontier levels are that calculation's too, where the lowest empty one is often a diffuse state, and the dipole is about the centre of mass.", "tests": "Of 464 species that were searched again with twice the starts, 13 came out over 14 kJ/mol lower with outer waters, which is 2.5 powers of ten in a constant, and 13 as much higher. The largest fall was 25 kJ/mol. Of 925 searches of outer waters on ions that had several, 1 ended over 25 kJ/mol above their middle one, or the lower of two. Such a stray is left out, but wouldn't be noticed in a complex with a ligand, which nearly always has only one. In 189 reactions with no outer waters, ωB97M-V/def2-QZVPPD was 2.9 kJ/mol from the main method on average (4.2% of their free energies' mean size). In 189 reactions with no outer waters, ωB97M-V by Psi4 was 0.9 kJ/mol from the main method on average (1.3% of their free energies' mean size).", "runs": "The runs below include those on rival forms, whose warnings needn't apply to the forms that are used."}, "results": [{"model": "with 12 outer waters", "equation": "[MoOF₂(OH)₂]⁻ + H₂O + e⁻ ⇌ [MoF₂(OH)₄]²⁻", "known_error": "Against 76 potentials that were measured, or follow from measured constants, ωB97M-V's values with 12 outer waters were 0.20 V off on average (34% of their mean size), with a mean error of +0.12. The other methods' average misses were: PBE0-D3(BJ) 0.19, r²SCAN-D4 0.31, CCSD(T) 0.08 (on 12). Between like-charged cases that differ only in the ion or the ligand, the 104 changes were off by 35% of their measured mean size, and 96% of the 83 of 0.2 V or more had the right sign. Within one oxidation state, the 46 changes were off by 14% of their measured mean size, and 100% of the 35 of 0.2 V or more had the right sign. The check of ωB97M-V, whose marks were 0.3 V, 50% and 85%, was passed. For the 4 with this case's charges, the mean error was +0.44. Too few have this ion or this ligand to give an error for those.", "scatter": "Independent searches of one solute's outer waters scatter by about 6 kJ/mol, which here is a standard deviation of about 0.08 in the value.", "standard potential against the hydrogen electrode, in V": {"ωB97M-V": -0.65, "PBE0-D3(BJ)": -0.76, "r²SCAN-D4": -0.91}, "agreement": "The 3 methods agree in sign, and span 0.26, or 40% of ωB97M-V's value. They share the structures and the model of the water, whose errors aren't in that spread."}, {"model": "with no outer waters", "equation": "[MoOF₂(OH)₂]⁻ + H₂O + e⁻ ⇌ [MoF₂(OH)₄]²⁻", "known_error": "Against 76 potentials that were measured, or follow from measured constants, ωB97M-V's values with no outer waters were 0.47 V off on average (83% of their mean size), with a mean error of +0.43. The other methods' average misses were: PBE0-D3(BJ) 0.36, r²SCAN-D4 0.27, LC-ωPBE-D3(BJ) 0.44, CCSD(T) 0.29 (on 12). Between like-charged cases that differ only in the ion or the ligand, the 104 changes were off by 29% of their measured mean size, and 99% of the 83 of 0.2 V or more had the right sign. Within one oxidation state, the 46 changes were off by 18% of their measured mean size, and 100% of the 35 of 0.2 V or more had the right sign. The check of ωB97M-V, whose marks were 0.3 V, 50% and 85%, was missed. For the 4 with this case's charges, the mean error was +0.18. Too few have this ion or this ligand to give an error for those.", "standard potential against the hydrogen electrode, in V": {"ωB97M-V": -1.09, "PBE0-D3(BJ)": -1.43, "r²SCAN-D4": -1.57, "LC-ωPBE-D3(BJ)": -1.23}, "agreement": "The 4 methods agree in sign, and span 0.48, or 44% of ωB97M-V's value. They share the structures and the model of the water, whose errors aren't in that spread.", "in_another_continuum": {"ωB97M-V in C-PCM": -1.25}}], "free_energy's_parts_kJ_per_mol, with H₂ as the reductant": {"ωB97M-V energy in a vacuum": 1846.8, "ωB97M-V SMD solvation": -631.2, "the protons' cited hydration": -1112.5, "B3LYP-D4 nuclear motion, with spin and symmetry": 2.3, "total with no outer waters": 105.4, "ωB97M-V change to the model with outer waters": -42.8, "total with 12 outer waters": 62.7}, "species": [{"species": "[MoOF₂(OH)₂]⁻", "spin": "doublet", "spins_tried": ["doublet"], "ωB97M-V_⟨S²⟩": 0.755, "coordination_number": 5, "shape": "distorted trigonal bipyramidal", "opposite_each_other": ["F and F"], "bonds_to_the_centre": [{"donor": "F", "B3LYP-D4_lengths_Å": [1.958, 1.962], "ωB97M-V_bond_orders": [0.54, 0.53]}, {"donor": "O", "B3LYP-D4_lengths_Å": [1.692], "ωB97M-V_bond_orders": [1.79]}, {"donor": "OH", "B3LYP-D4_lengths_Å": [1.951, 1.951], "ωB97M-V_bond_orders": [0.7, 0.7]}], "ωB97M-V_charges_e": {"Mo": 1.89, "F, on average": -0.63, "O": -0.65, "OH, on average": -0.5}, "ωB97M-V_spin_on_the_centre": 0.96, "most_positive_proton": {"on": "O", "ωB97M-V_charge_e": 0.392, "B3LYP-D4_bond_length_Å": 0.972}, "ωB97M-V_levels_eV": {"highest filled": -8.566, "lowest empty": 0.572}, "ωB97M-V_dipole_D": 3.72, "ωB97M-V_SMD_solvation_energy_kJ_per_mol": -253.2, "B3LYP-D4_zero_point_energy_kJ_per_mol": 87.5, "symmetry_number": 2, "searched": {"relaxations by the learned potential": 264, "constitutions ranked by DFT": 17, "forms that DFT began to relax": 14}, "other_forms": [{"form": "[MoOF₂(OH)₂(H₂O)]⁻", "spin": "doublet", "shape": "octahedral", "donors": {"F": 2, "O": 1, "OH": 2, "H₂O": 1}, "free_energy_above_it_with_no_outer_waters_kJ_per_mol": {"ωB97M-V": 8.9, "PBE0-D3(BJ)": 14.4, "r²SCAN-D4": 8.5, "LC-ωPBE-D3(BJ)": 12.3}}], "B3LYP-D4_harmonic_wavenumbers_cm⁻¹": "102 198 210 231 251 262 266 395 403 499 525 593 611 795 804 972 3754 3756", "B3LYP-D4_atoms_Å": "Mo 0.000 0.000 0.000; F 1.160 0.339 -1.540; F -1.203 -1.072 1.120; O 0.088 1.461 0.847; O -1.424 -0.083 -1.331; O 1.355 -1.316 0.489; H -2.263 -0.417 -0.972; H 1.078 -1.895 1.218", "forms_compared_with_outer_waters": {"about": "Each is from its own search, and as DFT left it. Their free energies are by ωB97M-V and the learned potential's vibrations, and are unsure by about 10 kJ/mol. ", "forms": [{"form": "[MoOF₂(OH)₂]⁻", "spin": "doublet", "shape": "trigonal bipyramidal", "donors": {"F": 2, "O": 1, "OH": 2}, "free_energy_kJ_per_mol": 0}, {"form": "[MoOF₂(OH)₂(H₂O)]⁻", "spin": "doublet", "shape": "octahedral", "donors": {"F": 2, "O": 1, "OH": 2, "H₂O": 1}, "free_energy_kJ_per_mol": 1}]}, "its_clusters_with_outer_waters": [{"hydrogen_bonds_given_to_the_outer_waters": 2, "hydrogen_bonds_taken_from_them": 5, "ωB97M-V_charge_on_them_e": -0.15, "B3LYP-D4_bonds_to_the_centre_Å": {"F": [1.973, 2.0], "O": [1.688], "OH": [1.934, 1.935]}, "ωB97M-V_chemical_potential_less_that_with_no_outer_waters_kJ_per_mol": 6.2}], "the_first_cluster's_B3LYP-D4_atoms_Å": "Mo 0.000 0.000 0.000; F 1.151 1.116 -1.196; F -1.036 -1.508 0.739; O -0.291 1.151 1.200; O -1.217 -0.048 -1.503; O 1.571 -1.109 0.208; H -2.108 -0.464 -1.349; H 1.460 -2.043 0.521; O 3.437 -1.454 -1.741; H 2.805 -1.265 -1.000; H 3.043 -0.969 -2.506; O 0.108 -3.935 -2.721; H 1.057 -3.996 -2.472; H -0.009 -3.033 -3.098; O 5.910 -0.376 -1.176; H 5.031 -0.774 -1.387; H 6.546 -0.906 -1.679; O -0.189 3.245 -2.250; H 0.361 4.036 -2.152; H 0.353 2.512 -1.888; O 1.530 -3.830 0.750; H 2.025 -4.026 -0.077; H 0.608 -4.072 0.529; O -1.159 -4.004 -0.316; H -0.713 -3.956 -1.204; H -1.150 -3.083 0.022; O -0.271 -1.356 -3.681; H -0.661 -0.853 -2.917; H -0.898 -1.250 -4.412; O 2.730 -4.060 -1.770; H 3.425 -4.653 -2.090; H 3.090 -3.137 -1.846; O -2.499 3.275 -0.696; H -3.149 3.794 -1.191; H -1.687 3.295 -1.255; O -3.774 -3.817 -1.119; H -3.842 -4.209 -2.003; H -2.839 -3.985 -0.837; O -3.709 -1.071 -1.169; H -3.770 -2.059 -1.203; H -4.285 -0.756 -1.881; O 2.095 0.088 -3.598; H 1.814 0.627 -2.833; H 1.293 -0.450 -3.786"}, {"species": "[MoF₂(OH)₄]²⁻", "spin": "triplet", "spins_tried": ["triplet", "singlet"], "ωB97M-V_⟨S²⟩": 2.008, "coordination_number": 6, "shape": "octahedral", "opposite_each_other": ["F and OH", "F and OH", "OH and OH"], "bonds_to_the_centre": [{"donor": "F", "B3LYP-D4_lengths_Å": [2.037, 2.062], "ωB97M-V_bond_orders": [0.44, 0.41]}, {"donor": "OH", "B3LYP-D4_lengths_Å": [1.976, 2.008, 2.009, 2.061], "ωB97M-V_bond_orders": [0.71, 0.64, 0.64, 0.54]}], "ωB97M-V_charges_e": {"Mo": 1.74, "F, on average": -0.71, "OH, on average": -0.58}, "ωB97M-V_spin_on_the_centre": 1.84, "most_positive_proton": {"on": "O", "ωB97M-V_charge_e": 0.38, "B3LYP-D4_bond_length_Å": 0.97}, "ωB97M-V_levels_eV": {"highest filled": -7.42, "lowest empty": 0.777}, "ωB97M-V_dipole_D": 6.61, "ωB97M-V_SMD_solvation_energy_kJ_per_mol": -915.2, "B3LYP-D4_zero_point_energy_kJ_per_mol": 142.1, "symmetry_number": 2, "searched": {"relaxations by the learned potential": 528, "constitutions ranked by DFT": 27, "forms that DFT began to relax": 28}, "other_forms": [{"form": "[MoOF₂(OH)₂]²⁻", "spin": "singlet", "shape": "trigonal bipyramidal", "donors": {"F": 2, "OH": 2, "O": 1}, "free_energy_above_it_with_no_outer_waters_kJ_per_mol": {"ωB97M-V": 30.5, "PBE0-D3(BJ)": 41.7, "r²SCAN-D4": 58.4, "LC-ωPBE-D3(BJ)": 49.8}}], "B3LYP-D4_harmonic_wavenumbers_cm⁻¹": "124 152 158 169 179 197 203 221 230 272 279 351 405 415 420 467 473 495 581 698 702 728 748 3765 3771 3773 3790", "B3LYP-D4_atoms_Å": "Mo 0.000 0.000 0.000; F -1.071 1.212 1.280; F -0.115 -1.563 1.302; O 0.118 1.509 -1.270; O 1.663 0.516 1.000; O 1.073 -1.161 -1.322; O -1.749 -0.671 -0.725; H 0.600 1.305 -2.087; H 2.463 0.071 0.678; H 1.204 -2.058 -0.982; H -1.651 -1.364 -1.397", "its_clusters_with_outer_waters": [{"hydrogen_bonds_given_to_the_outer_waters": 4, "hydrogen_bonds_taken_from_them": 9, "ωB97M-V_charge_on_them_e": -0.57, "B3LYP-D4_bonds_to_the_centre_Å": {"F": [2.053, 2.062], "OH": [1.975, 1.978, 2.019, 2.076]}, "ωB97M-V_chemical_potential_less_that_with_no_outer_waters_kJ_per_mol": -34.6}], "the_first_cluster's_B3LYP-D4_atoms_Å": "Mo 0.000 0.000 0.000; F -1.102 0.546 1.655; F 0.527 -1.750 0.936; O -0.609 1.665 -0.869; O 1.583 0.784 0.889; O 1.138 -0.517 -1.658; O -1.528 -1.106 -0.721; H -0.272 1.785 -1.783; H 2.429 0.599 0.435; H 0.875 -1.381 -2.022; H -1.220 -1.792 -1.348; O -3.701 -2.022 0.525; H -2.873 -1.688 0.072; H -4.390 -1.975 -0.176; O -3.736 0.633 1.568; H -2.753 0.638 1.681; H -3.907 -0.282 1.258; O 3.665 -0.141 -0.945; H 2.753 -0.337 -1.311; H 4.009 0.575 -1.499; O -0.110 -4.206 0.141; H 0.120 -3.315 0.500; H -1.048 -4.351 0.406; O -5.434 -1.641 -1.642; H -4.762 -0.990 -1.978; H -6.206 -1.106 -1.405; O 1.431 3.145 2.238; H 1.541 2.264 1.801; H 0.740 3.572 1.689; O -2.782 -4.569 0.871; H -3.187 -3.672 0.744; H -3.225 -5.137 0.222; O -3.335 2.225 -0.709; H -2.359 2.096 -0.767; H -3.586 1.709 0.093; O -3.407 0.009 -2.398; H -2.696 -0.404 -1.846; H -3.542 0.868 -1.937; O -0.172 -3.057 -2.319; H -0.577 -3.599 -3.011; H -0.149 -3.623 -1.504; O 0.650 1.414 -3.413; H 1.446 1.964 -3.477; H 0.915 0.640 -2.834; O -0.530 4.063 0.423; H -1.415 4.170 0.802; H -0.568 3.193 -0.053"}], "run_times": ["a search by a learned potential (OrbMol-v2, with a cheap continuum), with single points and forces by B3LYP-D4 in C-PCM water in PySCF, 3 runs (11 to 14 atoms): 219 to 262 s each on 8 vCPUs (AMD EPYC).", "relaxation of the likeliest forms by B3LYP-D4 in C-PCM water, in PySCF, 6 runs (11 atoms): 141 to 425 s each on 8 vCPUs (AMD EPYC, Intel Xeon).", "a search by a learned potential (OrbMol-v2, with a cheap continuum and a closed-shell stand-in for the centre), with single points and forces by B3LYP-D4 in C-PCM water in PySCF, 3 runs (11 atoms): 129 to 233 s each on 8 vCPUs (AMD EPYC).", "a search by a learned potential (OrbMol-v2, with a cheap continuum), with single points by B3LYP-D4 in C-PCM water in PySCF (3 atoms): 18 s on 8 vCPUs (AMD EPYC).", "relaxation of the likeliest forms by B3LYP-D4 in C-PCM water, in PySCF (3 atoms): 17 s on 4 vCPUs (AMD EPYC).", "vibrations by B3LYP-D4 in C-PCM water, in PySCF, 4 runs (2 to 8 atoms): 5 to 161 s each on 4 vCPUs (AMD EPYC).", "def2-TZVPD single points in PySCF, in four functionals in SMD water, and in ωB97M-V also in C-PCM and a vacuum, 14 runs (2 to 11 atoms): 5 to 376 s each on 4 vCPUs (AMD EPYC, Intel Xeon).", "vibrations by B3LYP-D4 in C-PCM water, in PySCF, 2 runs (11 atoms): 130 to 147 s each on 16 vCPUs (AMD EPYC, Intel Xeon).", "a search of outer waters by a learned potential (OrbMol-v2, with a cheap continuum), 3 runs (44 to 47 atoms): 690 to 900 s each on 32 vCPUs (AMD EPYC).", "relaxation with outer waters by B3LYP-D4 in C-PCM water, in PySCF, 6 runs (44 to 47 atoms): 795 to 2,557 s each on 16 vCPUs (AMD EPYC, Intel Xeon).", "a search of outer waters by a learned potential (OrbMol-v2, with a cheap continuum), with a closed-shell stand-in for the centre, 3 runs (44 to 47 atoms): 662 to 1,196 s each on 32 vCPUs (AMD EPYC, Intel Xeon).", "def2-TZVPD single points in PySCF, in three functionals in SMD water, 3 runs (44 to 47 atoms): 1,018 to 1,499 s each on 16 vCPUs (AMD EPYC, Intel Xeon).", "vibrations with outer waters by B3LYP-D4 in C-PCM water, in PySCF, 4 runs (44 to 47 atoms): 1,504 to 2,657 s each on 32 vCPUs (AMD EPYC, Intel Xeon).", "relaxation by B3LYP-D4 in C-PCM water, in PySCF (2 atoms): 17 s on 4 vCPUs (AMD EPYC)."]}